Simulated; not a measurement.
{"formula": "KThReN4", "space_group": "P2_1/m", "property": "electric field gradients and quadrupole couplings", "method": {"name": "r²SCAN", "program": "dft", "known_error": "In our tests on 74 crystals, 83 quadrupole couplings of various elements lay typically 10% from the measured ones, and within 25% four times in five, though small ones can be far off."}, "notes": ["The gradients are for atoms at rest. Vzz is the tensor's principal value of largest size. A coupling is the size of eQVzz/h, for the isotope's tabulated quadrupole moment Q (Stone, IAEA, INDC(NDS)-0833, 2021). A site's number counts its element's sites in the structure's order. The gradients are calculated with harder PAW data than usual, which can change the gradients at elements other than Re by about a tenth.", "Spin–orbit coupling is left out, which can move the gradients at and beside Th and Re. In our tests it moved some heavy elements' by next to nothing, and Bi's in Bi₂Se₃ by over half.", "The remaining notes are on the crystal's structure and ground state.", "The gap in r²SCAN is typically 20 to 30% too narrow, by our tests."], "caution": "Some of these results are doubtful; see the notes after them.", "structure": {"cell": {"a": 6.275, "b": 5.906, "c": 7.883, "beta": 96.3}, "sites": [["K", "2e", 0.1484, 0.25, 0.3877], ["Th", "2e", 0.2936, 0.25, 0.9334], ["Re", "2e", 0.7852, 0.25, 0.8512], ["N", "2e", 0.9382, 0.25, 0.0548], ["N", "2e", 0.9931, 0.25, 0.7098], ["N", "4f", 0.4017, 0.512, 0.1592]], "relaxed_in": "r²SCAN", "starting_structure": "a calculated one from the Alexandria database"}, "values": {"sites": {"K": {"Vzz_1e21_V_per_m2": -2.83, "asymmetry": 0.42, "isotope": "39K", "quadrupole_coupling_size_MHz": 4.12, "highest_NQR_line_MHz": 2.12}, "Th": {"Vzz_1e21_V_per_m2": 32.4, "asymmetry": 0.96, "isotope": "229Th", "quadrupole_coupling_size_MHz": 2438, "highest_NQR_line_MHz": 649}, "Re": {"Vzz_1e21_V_per_m2": -30.7, "asymmetry": 0.35, "Vzz_axis": "at 79° to its shortest bond (to N)", "isotope": "187Re", "quadrupole_coupling_size_MHz": 1440, "highest_NQR_line_MHz": 422}, "N1": {"Vzz_1e21_V_per_m2": -2.0, "asymmetry": 0.85, "isotope": "14N", "quadrupole_coupling_size_MHz": 0.986, "highest_NQR_line_MHz": 0.95}, "N2": {"Vzz_1e21_V_per_m2": -1.66, "asymmetry": 0.03, "isotope": "14N", "quadrupole_coupling_size_MHz": 0.821, "highest_NQR_line_MHz": 0.623}, "N3": {"Vzz_1e21_V_per_m2": -1.37, "asymmetry": 0.88, "isotope": "14N", "quadrupole_coupling_size_MHz": 0.675, "highest_NQR_line_MHz": 0.655}}}, "ground_state": {"method": "r²SCAN", "program": "dft", "energy_above_hull_meV_per_atom": 19, "magnetic_order": "none"}, "notes_on_the_results": {"notes": ["By Löwdin's projections, Re's d orbitals hold 5.07 electrons, and dxy + dx²−y² − (dxz + dyz)/2 − dz² is −0.02, with z along the axis of Vzz. These counts move charge from anions to cations, so they compare only between sites with like neighbours, and to about 0.03 electron. A positive imbalance makes Vzz more positive, but uneven p orbitals, which aren't counted, often outweigh it.", "Where the asymmetry is near 1, Vzz's sign and axis say little."]}, "run_times": {"this_property": ["r²SCAN single point with electric field gradients (14 atoms, 150 k-points, 800 eV cutoff): 44 s on 16 vCPUs (Intel Xeon).", "r²SCAN single point (14 atoms, 150 k-points): 16 s on 16 vCPUs (Intel Xeon).", "Together these used 16 vCPU-minutes."]}}